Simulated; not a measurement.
{"formula": "NH4Cl", "space_group": "P-43m", "property": "relaxed structure and ground state", "method": {"name": "rVV10", "program": "VASP 6.6.1", "in_general": "The crystal is relaxed with density functional theory in VASP, a plane-wave PAW code, using rVV10, a nonlocal van der Waals functional, with spin. DFT starts from a learned potential's guess (PET-MAD or PET-OMat) where that lies near the starting structure, and from the starting structure too where the guess goes far. A few collinear magnetic orders are tried wherever a moment survives, and the relaxation keeps the starting symmetry unless such an order lowers it. All this is at 0 K, for perfectly ordered crystals, without zero-point energy, spin–orbit coupling or a Hubbard U. VASP gives the energies, forces and stresses, and our own optimiser moves the atoms and the cell, with the stress corrected for the finite cutoff.", "caveats": ["At room temperature it is cubic, with its NH₄ ions in two orientations at random. This is the cubic form that it takes when cold, in which they all have the same."]}, "structure": {"cell": {"a": 3.821}, "sites": [["N", "1a", 0, 0, 0], ["H", "4e", 0.1574, 0.1574, 0.1574], ["Cl", "1b", 0.5, 0.5, 0.5]], "relaxed_in": "rVV10", "starting_structure": "a calculated one from the Materials Project", "before_relaxation": {"space_group": "P-43m", "cell": {"a": 3.809}, "sites": [["N", "1a", 0, 0, 0], ["H", "4e", 0.1567, 0.1567, 0.1567], ["Cl", "1b", 0.5, 0.5, 0.5]]}}, "values": {"volume_Å3_per_atom": 9.3, "density_g_per_cm3": 1.59, "formation_energy_eV_per_atom": -0.662, "band_gap_eV": 4.87, "least_direct_gap_eV": 4.87, "magnetic_order": "none"}, "notes_on_the_results": {"notes": ["Relaxed NH₄Cl: space group P-43m, 6 atoms in the primitive cell, 9.30 Å³ per atom, 1.59 g/cm³", "Neighbours: N has 4 H at 1.04 Å. H has 1 N at 1.04 Å, and faces 1 Cl at 2.27 Å (N–H···Cl 180°). Cl has 4 H at 2.27 Å.", "The strongest bonds, judged by their lengths, form separate NH₄ groups and single Cl atoms, and the shortest contact between those is H–Cl at 2.27 Å. Between atoms other than H it is N–Cl at 3.31 Å.", "Formation energy: −0.662 eV per atom, from N₂ molecules, H₂ molecules and Cl₂ molecules.", "Magnetism: no moments survive from a start with parallel spins.", "Band gap (rVV10): 4.87 eV, direct, at Γ."]}, "run_times": {"this_calculation": ["VASP, rVV10 single point (6 atoms, 5×5×5 k-mesh, spin-polarised, light settings): 7 s on 16 vCPUs (AMD EPYC).", "The learned potential PET-OMat, finite-difference Hessian to precondition DFT's relaxation, 2 runs (6 atoms): 6 to 7 s each on 4 vCPUs (Intel Xeon).", "VASP, rVV10 relaxation, 2 runs (6 atoms): 19 s (5×5×5 k-mesh, 4 steps) and 19 s (500 k-points, 3 steps) on 16 vCPUs (AMD EPYC).", "VASP, rVV10 single point with band energies (6 atoms, 256 k-points, bands at 75 k-points): 16 s on 16 vCPUs (AMD EPYC).", "Together these used 17 vCPU-minutes."]}}